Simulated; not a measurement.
{"formula": "K2Ca2(CO3)3", "space_group": "R3", "property": "band gap", "method": {"name": "HSE06, without phonons or spin–orbit coupling, but for the values that name the coupling", "program": "dft"}, "structure": {"cell": {"a": 13.024, "c": 8.598}, "sites": [["K", "3a", 0, 0, 0], ["K", "9b", 0.0175, 0.4361, 0.7522], ["Ca", "3a", 0, 0, 0.4236], ["Ca", "9b", 0.0603, 0.6033, 0.3038], ["C", "9b", 0.141, 0.668, 0.9262], ["C", "9b", 0.1945, 0.474, 0.4108], ["O", "9b", 0.0042, 0.7286, 0.1714], ["O", "9b", 0.0364, 0.2404, 0.7752], ["O", "9b", 0.0735, 0.8538, 0.3718], ["O", "9b", 0.1615, 0.0673, 0.6064], ["O", "9b", 0.1623, 0.0836, 0.2345], ["O", "9b", 0.2013, 0.7453, 0.515]], "relaxed_in": "r²SCAN", "starting_structure": "a measured one from the Crystallography Open Database"}, "values": {"band_gap_eV": 6.72, "gap_type": "direct", "valence_top_at": "Γ", "conduction_bottom_at": "Γ", "least_direct_gap_eV": 6.72, "band_gap_with_spin_orbit_eV": 6.72}, "ground_state": {"method": "r²SCAN", "program": "dft", "energy_above_hull_meV_per_atom": 7, "band_gap_eV": 5.54, "magnetic_order": "none"}, "notes_on_the_results": {"notes": ["Spin–orbit coupling doesn't change the gap in r²SCAN on this structure, and so is taken not to change HSE06's."], "on_the_method": {"known_error": "In our tests on 19 crystals other than halides to which it gave over 6 eV, HSE06 missed the measured gap, mostly an edge of absorption, by 0.65 eV on average, and was usually too narrow."}}, "run_times": {"this_property": ["HSE06 single point with band energies (32 atoms, 3×3×3 k-mesh, bands at 4 k-points): 73 s on 16 vCPUs (AMD EPYC).", "r²SCAN+SOC single point with band energies (32 atoms, 3×3×3 k-mesh, with a search for the band edges over many further k-points): 70 s on 16 vCPUs (AMD EPYC).", "Together these used 38 vCPU-minutes.", "Of these, the runs added for a study of the band edges with spin–orbit coupling (methods run: r²SCAN+SOC) used 19 vCPU-minutes.", "A calculation may also rest on runs that weren't added for it."]}}